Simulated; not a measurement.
{"series": "Ions by the loss of NMe3 from In(NMe3)X3, in the gas", "what_changes": "the ligand X", "about": "These values are gathered from the members' own records, and the series may have further members that aren't given here. A pair of members is compared in the methods that have both. The methods disagree on it if two put it in opposite orders, each by more than any stated margin, and it's otherwise too close to tell if one is within that margin. Signs are counted likewise. A percentage is null where the mean size is within the margin. Agreement between methods doesn't show that they're right.", "quantities": [{"quantity": "the threshold at 0 K of dissociative ionisation, in eV", "methods_and_checks": ["A threshold is the least energy that an electron has to bring for the parts at rest, with no barrier or resonance calculated, and a negative one means that the step gives out energy. Single points in PySCF, in a triple-zeta basis with diffuse functions (quadruple zeta for CCSD(T)), on ωB97X-D3(BJ) structures, with a shared spin–orbit shift and, unless the value is vertical, zero-point energy. A member may never have been made. Each ion has the lowest form that any start reached. Other isomers weren't searched for, and may lie lower. The check that follows covers only the members that are marked as within it. On 16 measured thresholds of dissociative ionisation (of halomethanes, three hydrides and three carbonyls), ωB97M-V is off by a mean of 0.25 eV (2.1%), which passes the limit of 3% that was set beforehand, as do its trends."], "members": [{"member": "e⁻ + InH3(NMe3) → InH3⁺ (as loosely held pieces) + NMe3 + 2 e⁻ (X = H)", "note": "InH3⁺ has 1 stretched or broken In–H bond (2.45 Å). Without the long bond, its pieces are InH2 (Hirshfeld charge +0.85) and H (Hirshfeld charge +0.15). So this value isn't comparable with an intact ion's.", "ωB97M-V": 10.57, "PBE0-D3(BJ)": 10.35, "r²SCAN-D4": 10.43, "B2GP-PLYP-D3(BJ)": 10.47, "CCSD(T)": 10.62}, {"member": "e⁻ + InMe3(NMe3) → InMe3⁺ + NMe3 + 2 e⁻ (X = Me)", "ωB97M-V": 8.91, "PBE0-D3(BJ)": 8.67, "r²SCAN-D4": 8.59, "B2GP-PLYP-D3(BJ)": 8.84}, {"member": "e⁻ + InCl3(NMe3) → InCl3⁺ + NMe3 + 2 e⁻ (X = Cl)", "ωB97M-V": 12.6, "PBE0-D3(BJ)": 12.35, "r²SCAN-D4": 12.32, "B2GP-PLYP-D3(BJ)": 12.67}], "agreement": {"margin": 0.05, "all methods": {"on_each_member's_sign": {"agree": 3, "disagree": 0}, "on_each_pair's_order": {"agree": 3, "disagree": 0}}, "PBE0-D3(BJ) against ωB97M-V": {"on_each_member's_sign": {"agree": 3, "disagree": 0}, "on_each_pair's_order": {"agree": 3, "disagree": 0}, "mean_difference": -0.237, "mean_absolute_difference_as_percent_of_the_mean_size": 2.2, "mean_absolute_difference_in_changes_between_members_as_percent_of_their_mean_size": 0.8}, "r²SCAN-D4 against ωB97M-V": {"on_each_member's_sign": {"agree": 3, "disagree": 0}, "on_each_pair's_order": {"agree": 3, "disagree": 0}, "mean_difference": -0.247, "mean_absolute_difference_as_percent_of_the_mean_size": 2.3, "mean_absolute_difference_in_changes_between_members_as_percent_of_their_mean_size": 4.9}, "B2GP-PLYP-D3(BJ) against ωB97M-V": {"on_each_member's_sign": {"agree": 3, "disagree": 0}, "on_each_pair's_order": {"agree": 3, "disagree": 0}, "mean_difference": -0.0333, "mean_absolute_difference_as_percent_of_the_mean_size": 0.7, "mean_absolute_difference_in_changes_between_members_as_percent_of_their_mean_size": 4.6}}}, {"quantity": "the threshold at 0 K of dissociative attachment, with the electron on what remains, in eV", "methods_and_checks": ["A threshold is the least energy that an electron has to bring for the parts at rest, with no barrier or resonance calculated, and a negative one means that the step gives out energy. Single points in PySCF, in a triple-zeta basis with diffuse functions (quadruple zeta for CCSD(T)), on ωB97X-D3(BJ) structures, with a shared spin–orbit shift and, unless the value is vertical, zero-point energy. A member may never have been made. Each ion has the lowest form that any start reached. Other isomers weren't searched for, and may lie lower. Thresholds of attachment aren't checked against measurements."], "members": [{"member": "e⁻ + InH3(NMe3) → InH3⁻ + NMe3 (X = H)", "ωB97M-V": 0.41, "PBE0-D3(BJ)": 0.3, "r²SCAN-D4": 0.27, "B2GP-PLYP-D3(BJ)": 0.52, "CCSD(T)": 0.44}, {"member": "e⁻ + InMe3(NMe3) → InMe3⁻ + NMe3 (X = Me)", "ωB97M-V": 0.63, "PBE0-D3(BJ)": 0.53, "r²SCAN-D4": 0.47, "B2GP-PLYP-D3(BJ)": 0.69}, {"member": "e⁻ + InCl3(NMe3) → InCl3⁻ + NMe3 (X = Cl)", "ωB97M-V": -0.84, "PBE0-D3(BJ)": -0.92, "r²SCAN-D4": -0.99, "B2GP-PLYP-D3(BJ)": -0.76}], "agreement": {"margin": 0.05, "all methods": {"on_each_member's_sign": {"agree": 3, "disagree": 0}, "on_each_pair's_order": {"agree": 3, "disagree": 0}}, "PBE0-D3(BJ) against ωB97M-V": {"on_each_member's_sign": {"agree": 3, "disagree": 0}, "on_each_pair's_order": {"agree": 3, "disagree": 0}, "mean_difference": -0.0967, "mean_absolute_difference_as_percent_of_the_mean_size": 15.4, "mean_absolute_difference_in_changes_between_members_as_percent_of_their_mean_size": 2.0}, "r²SCAN-D4 against ωB97M-V": {"on_each_member's_sign": {"agree": 3, "disagree": 0}, "on_each_pair's_order": {"agree": 3, "disagree": 0}, "mean_difference": -0.15, "mean_absolute_difference_as_percent_of_the_mean_size": 23.9, "mean_absolute_difference_in_changes_between_members_as_percent_of_their_mean_size": 1.4}, "B2GP-PLYP-D3(BJ) against ωB97M-V": {"on_each_member's_sign": {"agree": 3, "disagree": 0}, "on_each_pair's_order": {"agree": 3, "disagree": 0}, "mean_difference": 0.0833, "mean_absolute_difference_as_percent_of_the_mean_size": 13.3, "mean_absolute_difference_in_changes_between_members_as_percent_of_their_mean_size": 3.4}}}]}